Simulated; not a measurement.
{"what": "The least recoil energy that knocks In off a surface, as in sputtering and in the ion step of plasma atomic layer etching", "surface": "fluorinated bixbyite In₂O₃(111), with 10.1 F per nm²", "kick": "It's given to the In atom, along the outward normal.", "series": "Other records change the material, its ending, the modifier, its coverage, the kicked atoms or the angle.", "method": "Born–Oppenheimer molecular dynamics in plane-wave PAW DFT, with r²SCAN in VASP, a cutoff of 400 eV and no dipole correction. It has Γ alone, Gaussian smearing of 0.08 eV, whose free energy it follows, and the PAW files F, In_d and O.", "search": "The kicked atoms are given one common velocity, and the rest start still, at 0 K. Velocity Verlet moves them on VASP's forces, with no thermostat and a time step that keeps each move under about 0.1 Å. As bonds stretch, the electrons are solved again from spin-polarised starts, and a lower state is taken. A trial near the threshold then goes back to about where that state became the lower. The energy that it still gains is added to the outward motion of the kicked atoms and their ligands. A trial ends once the leading atom has turned back, or has come clear, with whatever it carries, by 2.5 Å more than the covalent radii's sum and at least 4 Å, or by 0.8 Å less once it's over the whole slab and pulled by under 0.2 eV/Å. One that does neither in 1.6 ps or 700 steps, or that nears the slab's next image, counts as not leaving. One that is clear counts as leaving if it has energy to spare. That is its kinetic energy along the normal, less the binding that remains and the numerical drift of the total energy, of which a hot molecule, or one with atoms that weren't kicked, is charged only its rise's share. The binding comes from the slab and the fragment calculated apart, each neutral and as it stands. Kicks are tried until one that takes it off and one that doesn't lie within 6%. That assumes that a stronger kick never does less, which can fail where the atom runs into others or can take them with it. Where that seemed likely, a weaker kick was tried too.", "limits": "This is one site and one direction, and counts only the first flight. What leaves is taken to be neutral, and the electrons stay in their lowest state that was found. Their total spin is free to change, which a real flight may be too quick for, and would then cost more. There are no vibrations, which would spread the threshold, and no spin–orbit coupling, which would lower it for a heavy open-shell atom. It isn't the ion energy at which sputtering begins, since an ion passes on only part of its energy, and that has to be turned outwards.", "check_against_measurements": "Three thresholds in r²SCAN were checked against electron-beam damage. A threshold's largest part is the energy to free an atom, which was checked by 24 elements' cohesive energies, without zero-point or spin–orbit terms. In r²SCAN those are a mean of 0.36 eV (6%) off, and the differences between elements 0.51 eV (25%), of which 94% have the right sign. The three thresholds meet the marks that were set beforehand, and those differences miss theirs, of 20%. Neither check has a surface of this sort, so it's unchecked.", "slab": "In₄₈F₁₈O₆₃, over 178 Å². The slab was cut from the bulk crystal, with 3 trilayers, of which the lowest is held. Some of the top layer's O were each exchanged for two F, at places that were sought with the learned potential PET-MAD and ranked in r²SCAN+rVV10. That layer is a disordered oxyfluoride, with one F in nine below the plane of its In. Its back is bare and relaxed. The ending has many forms. This is the lowest that a search found in this cell, and an adsorbate may bring about a lower one. The slab's highest filled level lies in its lower half, about 0.3 eV inside the upper half's gap. Its lattice is r²SCAN+rVV10's, from our DFT code. Its free atoms were relaxed in r²SCAN in VASP, to a largest force of 0.03 eV/Å.", "threshold_in_r²SCAN": {"eV": 11.5, "between_eV": [11.4, 12.03], "found": "where the spare energy vanishes, by interpolation", "the_In_leaves_just_above_it_as": "InF₄"}, "doubts": ["Some of these results are doubtful; see the notes after them."], "the_kicked_atoms": {"about": "In r²SCAN, before the kick. Bonds are judged by distance, up to 1.25 times the covalent radii's sum, but none is counted between a compound's cations, and only one for an H on a non-metal. Bader's charges scatter by about 0.1 e between like atoms.", "kicked_mass_Da": 114.8, "depth_of_the_In_under_the_highest_atom_Å": 1.32, "bonds_to_the_rest_Å": {"In–O": [2.12, 2.14], "In–F": [2.08, 2.17, 2.17, 2.34]}, "Bader_charges_e": {"the_kicked_In": 2.08, "mean_of_the_atoms_that_hold_it": {"F": -0.75, "O": -1.25}}, "the_slab's_gap_on_these_k_points_eV": 1.49}, "frozen_removal_energy": {"about": "The energy to take the kicked atoms far away with every atom frozen, theirs and the slab's, as single points on the r²SCAN structure. The slab and the free atoms are each neutral, and each the lowest that a few starting spins led to. The other methods start from r²SCAN's electronic states, and only rVV10 has long-range dispersion. Nothing relaxes, so it's more than a desorption energy.", "eV": {"r²SCAN": 13.84, "r²SCAN+rVV10": 14.14, "PBEsol": 13.31, "RPBE": 11.43, "HSE06": 14.28}, "the_methods": "agree that it costs energy", "spread_eV": 2.85, "spread_%_of_r²SCAN's": 20.6, "moments_in_r²SCAN_μB": {"free In": 1, "the slab that is left": 2.98}}, "trials_in_r²SCAN": [{"kick_eV": 8.376, "outcome": "the In turned back", "after_fs": 427, "steps_calculated": 146, "highest_rise_Å": 3.91, "drift_of_the_total_energy_%_of_the_kick": 4.0}, {"kick_eV": 9.69, "outcome": "InF₄ comes clear, but would fall back", "after_fs": 282, "steps_calculated": 102, "highest_rise_Å": 4.66, "binding_that_remains_eV": 2.78, "spare_eV": -2.29, "drift_of_the_total_energy_%_of_the_kick": 3.5}, {"kick_eV": 10.81, "outcome": "InF₄ comes clear, but would fall back", "after_fs": 259, "steps_calculated": 98, "highest_rise_Å": 4.98, "kinetic_energy_along_the_normal_eV": 1.38, "binding_that_remains_eV": 2.08, "spare_eV": -0.83, "gained_by_changes_of_spin_state_eV": 0.02, "drift_of_the_total_energy_%_of_the_kick": 2.1}, {"kick_eV": 11.4, "outcome": "InF₄ comes clear, but would fall back", "after_fs": 250, "steps_calculated": 97, "highest_rise_Å": 5.08, "kinetic_energy_along_the_normal_eV": 1.75, "binding_that_remains_eV": 1.77, "spare_eV": -0.18, "gained_by_changes_of_spin_state_eV": 0.04, "drift_of_the_total_energy_%_of_the_kick": 2.4}, {"kick_eV": 12.03, "outcome": "InF₄ leaves", "after_fs": 204, "steps_calculated": 84, "highest_rise_Å": 4.38, "binding_that_remains_eV": 1.24, "spare_eV": 0.81, "drift_of_the_total_energy_%_of_the_kick": 3.0}, {"kick_eV": 13.96, "outcome": "InF₃ leaves", "after_fs": 130, "steps_calculated": 55, "highest_rise_Å": 3.86, "kinetic_energy_along_the_normal_eV": 4.12, "binding_that_remains_eV": 0.23, "spare_eV": 3.81, "gained_by_changes_of_spin_state_eV": 0.02, "drift_of_the_total_energy_%_of_the_kick": 0.8}, {"kick_eV": 19.68, "outcome": "InF₃ leaves", "after_fs": 130, "steps_calculated": 68, "highest_rise_Å": 5.05, "kinetic_energy_along_the_normal_eV": 6.37, "binding_that_remains_eV": 0.21, "spare_eV": 6.08, "gained_by_changes_of_spin_state_eV": 0.02, "drift_of_the_total_energy_%_of_the_kick": 0.5}], "the_slowest_flight_that_left": {"about": "In r²SCAN, after the kick of 12.03 eV. The rise, the kinetic energy and the pull are along the normal, for the centre of mass of the kicked atoms with any ligands that hung on them, less any that have broken away. Their moment is that within the PAW spheres, which hold only part of it.", "columns": ["fs", "rise_Å", "kinetic_energy_eV", "the_cell's_potential_energy_eV", "pull_back_eV_per_Å", "moment_μB"], "rows": [[13.24, 0.58, 10.63, 1.29, 3.73, 0.0], [24.24, 1.03, 8.96, 2.5, 3.75, 0.0], [38.87, 1.56, 6.93, 3.86, 3.9, 0.0], [52.81, 2.01, 5.16, 4.84, 4.09, 0.0], [73.81, 2.55, 3.1, 6.5, 2.44, 0.0], [97.58, 3.04, 1.83, 6.94, 4.21, 0.0], [137.32, 3.51, 0.59, 6.93, -1.4, 0.0], [180.92, 4.03, 1.2, 7.85, -1.78, 0.0]], "hardest_pull_eV_per_Å": 4.45, "at_a_rise_of_Å": 3.17, "as_InF₄_comes_clear": {"angle_from_the_normal_deg": 12, "kinetic_energy_of_its_sideways_motion_eV": 0.11, "kinetic_energy_of_its_rotation_and_vibration_eV": 1.25, "kinetic_energy_of_the_slab_eV": 0.53, "largest_move_of_an_atom_of_the_slab_Å": 0.55}}, "least_energy_of_a_particle_that_could_give_the_kick": {"about": "By the kinematics of one elastic head-on collision, from the r²SCAN threshold. They hold only for one direct hit from behind the atom, as by an electron that has crossed a thin foil, and aren't thresholds for a plasma's ions.", "an_ion_eV": {"He": 88.4, "Ne": 22.6, "Ar": 15.0, "Kr": 11.8, "Xe": 11.6}, "an_electron_keV": 425.0}, "tests_of_the_method": {"The frozen removal energy in r²SCAN on a shifted 2×2 mesh": {"eV": 13.85, "difference_eV": 0.01, "difference_%": 0.1}}, "structure": {"about": "In Å, with atoms counted from 0.", "cell": [[14.324, 0.0, 0.0], [-7.162, 12.405, 0.0], [0.0, 0.0, 22.9]], "symbols": ["O", "O", "O", "O", "O", "O", "O", "O", "O", "O", "O", "O", "In", "In", "In", "In", "In", "In", "In", "In", "In", "In", "In", "In", "In", "In", "In", "In", "O", "O", "O", "O", "O", "O", "O", "O", "O", "O", "O", "O", "O", "O", "O", "O", "O", "O", "O", "O", "O", "O", "O", "O", "In", "In", "In", "In", "In", "In", "In", "In", "In", "In", "In", "In", "In", "In", "In", "In", "O", "O", "O", "O", "O", "O", "O", "O", "O", "O", "O", "O", "O", "O", "O", "O", "O", "O", "O", "O", "O", "O", "F", "O", "In", "In", "In", "In", "In", "In", "In", "In", "In", "In", "In", "In", "In", "In", "In", "In", "O", "F", "O", "F", "F", "O", "O", "F", "F", "F", "F", "F", "F", "F", "F", "F", "F", "F", "F", "F", "F"], "positions": [[1.769, 9.211, 2.0], [-0.072, 6.263, 2.0], [-1.705, 9.331, 2.0], [3.417, 6.01, 2.369], [-3.668, 6.436, 2.37], [0.243, 12.359, 2.369], [1.933, 3.287, 2.508], [9.039, 9.083, 2.508], [10.505, 0.03, 2.508], [7.343, 6.12, 2.468], [8.788, 2.981, 2.468], [5.347, 3.3, 2.468], [3.259, 8.071, 2.965], [6.966, 1.944, 2.857], [-1.804, 5.543, 2.966], [5.36, 5.396, 2.857], [9.152, 5.06, 2.857], [-1.462, 11.191, 2.966], [7.268, 8.181, 3.105], [-0.003, 8.268, 2.784], [3.6, 2.203, 3.105], [10.611, 2.016, 3.104], [-3.327, 8.433, 3.094], [0.326, 2.225, 3.333], [1.802, 11.065, 3.093], [-5.4, 11.005, 3.333], [5.066, 11.575, 3.333], [1.517, 5.307, 3.093], [6.798, 10.41, 3.373], [12.776, 1.308, 3.37], [1.904, 0.682, 3.372], [5.116, 0.781, 3.595], [5.277, 7.579, 3.595], [11.084, 4.04, 3.595], [-3.326, 10.585, 3.854], [3.665, 9.989, 3.854], [-0.346, 4.232, 3.854], [-1.633, 7.364, 4.07], [0.03, 10.132, 4.069], [1.596, 7.308, 4.069], [8.797, 5.146, 4.939], [7.244, 2.191, 4.935], [5.431, 5.051, 4.949], [10.557, 1.812, 5.228], [3.438, 2.37, 5.228], [7.461, 8.168, 5.253], [1.98, 11.611, 5.377], [1.901, 4.915, 5.386], [-3.931, 8.284, 5.385], [0.313, 1.998, 5.52], [-5.605, 11.153, 5.505], [5.315, 11.672, 5.482], [10.513, 4.029, 5.78], [6.875, 10.192, 5.863], [5.363, 1.278, 5.75], [12.585, 1.341, 5.811], [2.057, 0.85, 5.897], [5.608, 7.084, 5.828], [0.006, 4.19, 6.01], [7.158, 4.071, 5.973], [3.561, 10.321, 5.997], [-3.58, 10.287, 5.994], [3.769, 4.294, 6.153], [0.253, 10.482, 6.159], [8.922, 6.934, 6.184], [1.763, 6.998, 6.133], [-2.069, 7.382, 6.135], [8.742, 1.151, 6.142], [-0.283, 6.329, 6.625], [-1.581, 9.47, 6.603], [1.818, 9.056, 6.763], [5.188, 9.047, 6.559], [-1.939, 3.398, 6.586], [-3.222, 12.323, 6.531], [3.797, 6.476, 6.779], [10.79, 5.912, 6.801], [6.849, 0.108, 6.717], [5.467, 3.086, 6.928], [7.083, 5.882, 7.02], [8.915, 3.224, 6.985], [1.84, 0.873, 8.039], [7.199, 10.462, 7.996], [12.797, 0.937, 7.927], [-3.814, 10.158, 8.181], [3.731, 10.783, 8.09], [0.167, 4.06, 8.19], [8.82, 7.528, 8.244], [9.091, 0.816, 8.22], [3.271, 4.162, 8.244], [0.171, 10.57, 8.581], [1.687, 6.513, 8.36], [-2.033, 7.453, 8.55], [-3.608, 12.235, 8.743], [-0.365, 6.175, 8.843], [5.341, 9.491, 8.806], [-1.691, 9.469, 8.788], [1.998, 9.57, 8.975], [-1.577, 2.951, 8.729], [7.146, 0.216, 8.928], [0.131, 0.026, 8.88], [10.525, 6.443, 9.011], [3.769, 6.386, 8.977], [10.925, 0.174, 9.146], [7.401, 5.918, 9.135], [1.691, 3.747, 9.624], [9.136, 2.889, 9.124], [4.916, 3.066, 8.998], [8.786, 9.367, 9.23], [5.221, 1.035, 9.116], [5.342, 5.105, 9.709], [9.253, 4.927, 9.479], [-2.168, 4.948, 9.419], [-2.176, 11.009, 10.081], [3.599, 8.403, 9.513], [11.055, 2.204, 9.68], [3.169, 2.467, 10.339], [5.798, 7.377, 8.656], [7.448, 6.695, 10.946], [0.274, 5.11, 10.553], [-5.401, 11.443, 10.053], [-4.037, 8.252, 10.323], [2.825, 5.341, 10.56], [2.417, 11.277, 10.304], [0.248, 8.192, 9.62], [7.93, 1.529, 10.409], [6.939, 9.278, 10.247], [0.119, 2.054, 9.991], [7.035, 3.515, 9.094], [5.581, 11.677, 10.033]], "held_atoms": [0, 1, 2, 3, 4, 5, 6, 7, 8, 9, 10, 11, 12, 13, 14, 15, 16, 17, 18, 19, 20, 21, 22, 23, 24, 25, 26, 27, 28, 29, 30, 31, 32, 33, 34, 35, 36, 37, 38, 39], "kicked_atoms": [104], "direction_of_the_kick": [0, 0, 1], "moves_of_over_0.2_Å_by_the_end_of_the_trial_at_12.03_eV": {"O 82": [0.15, 0.09, 0.21], "O 85": [-0.16, 0.12, 0.26], "O 88": [0.22, 0.17, 0.16], "In 97": [-0.05, 0.12, 0.2], "In 99": [0.01, -0.22, 0.0], "In 104": [-0.42, -0.08, 4.38], "In 106": [0.14, 0.13, 0.07], "O 108": [-0.11, 0.11, 0.23], "F 109": [-0.02, 0.16, 0.43], "F 111": [0.11, 0.2, 0.44], "F 112": [0.17, 0.09, -0.08], "F 115": [-1.37, 0.15, 5.29], "F 117": [0.47, 0.26, -0.1], "F 118": [0.15, -1.01, 5.29], "F 120": [0.27, 0.05, -0.06], "F 121": [-0.49, -0.17, 2.95], "F 124": [-0.24, 0.09, -0.06], "F 126": [0.42, 0.91, 2.27], "F 127": [0.05, 0.18, 0.09]}}, "notes_on_the_results": {"doubts": ["At 12.03 eV, InF₄ came clear with no moment, though it has an odd number of electrons when neutral. So it's probably an ion there, and the binding that remains, 1.24 eV (10% of the kick), includes the cost of making it neutral. As an ion, it may leave after a weaker kick.", "At 11.4 eV much binding remained where the trajectory stopped, 1.77 eV (16% of the kick). That usually means that the fragment still shares charge with the slab, which r²SCAN exaggerates. Any further loss to the slab is neglected."]}, "run_times": ["r²SCAN relaxation in VASP (129 atoms): 1,942 s on 32 vCPUs (AMD EPYC).", "single point in VASP (r²SCAN), 10 runs (124 to 129 atoms): 240 to 16,382 s each on 32 vCPUs (AMD EPYC, Intel Xeon).", "single points of a free atom or molecule in VASP, in several spin states (r²SCAN), 7 runs (1 to 5 atoms): 41 to 123 s each on 16 vCPUs (AMD EPYC, Intel Xeon).", "a leg of a r²SCAN trajectory in VASP, 36 runs (129 atoms): 1,125 to 9,345 s each on 32 vCPUs (AMD EPYC, Intel Xeon).", "single points in VASP (r²SCAN, r²SCAN+rVV10, PBEsol, RPBE), 2 runs (128 to 129 atoms): 334 to 3,841 s each on 32 vCPUs (AMD EPYC).", "single points of a free atom or molecule in VASP, in several spin states (r²SCAN, r²SCAN+rVV10, PBEsol, RPBE) (1 atoms): 55 s on 16 vCPUs (AMD EPYC).", "r²SCAN single point in VASP, with Bader's charges by critic2 (129 atoms): 321 s on 32 vCPUs (Intel Xeon).", "single points in VASP (r²SCAN, HSE06), 2 runs (128 to 129 atoms): 1,727 to 6,438 s each on 32 vCPUs (AMD EPYC, Intel Xeon).", "single points of a free atom or molecule in VASP, in several spin states (r²SCAN, HSE06) (1 atoms): 49 s on 16 vCPUs (Intel Xeon)."]}